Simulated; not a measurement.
{"formula": "Y3FePt12", "space_group": "P4/mmm", "property": "altermagnetism and spin splitting", "method": {"name": "r²SCAN", "program": "dft", "known_error": "Its classing of a given order agreed with a second analysis for all 137 antiferromagnets in our tests, so it is as sure as the calculated order and structure."}, "notes": ["These values belong to the calculated collinear order, which may well not be the real one, and another order would have others.", "The values leave out spin–orbit coupling.", "The remaining notes are on the crystal's structure and ground state.", "r²SCAN puts the magnetic metals Cr, Fe and Co too low in energy beside many of their compounds, so one that has been made can seem unstable, most of all where that element is among its competing phases.", "r²SCAN can give a metal moments that are too large, or that the real one lacks, and can choose the wrong order."], "caution": "The crystal's structure or ground state is in some doubt; see the notes after the results.", "structure": {"cell": {"a": 4.055, "c": 16.128}, "sites": [["Y", "1a", 0, 0, 0], ["Y", "2g", 0, 0, 0.2562], ["Fe", "1b", 0, 0, 0.5], ["Pt", "1c", 0.5, 0.5, 0], ["Pt", "1d", 0.5, 0.5, 0.5], ["Pt", "2h", 0.5, 0.5, 0.2578], ["Pt", "4i", 0, 0.5, 0.1286], ["Pt", "4i", 0, 0.5, 0.3875]], "relaxed_in": "r²SCAN", "starting_structure": "a calculated one from the Alexandria database"}, "values": {"is_altermagnet": false, "largest_spin_moment_within_a_sphere_μB": 3.64}, "ground_state": {"method": "r²SCAN", "program": "dft", "energy_above_hull_meV_per_atom": 13, "magnetic_order": "antiferromagnetic", "kind_of_order_is_decided_in_this_method": false}, "notes_on_the_results": {"notes": ["In the calculated order, spins are parallel out to 14.62 Å, and opposed in all of the Fe–Fe pairs at 16.13 Å and in none at 16.22 Å. The real crystal's pattern can be another.", "It isn't an altermagnet, since a translation takes one spin's atoms to the other's, which makes the two spins' bands the same at every k-point. None of the orders that were searched is one.", "The remaining notes are on the crystal's structure and ground state.", "The magnetic order is undecided, since the lowest states are too close to rank with confidence."]}}